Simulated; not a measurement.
{"formula": "Bi2Cu2InO4Se2", "space_group": "I4/mmm", "property": "optical response and colour of a metal", "method": {"name": "r²SCAN+rVV10", "program": "dft", "known_error": "In our tests on 21 metals, its reflectance near 633 nm missed the measured one by 4 percentage points in the median, but by 19 to 28 in copper, TiN and AuAl₂, and in an earlier test by 38 in VN."}, "notes": ["The spectrum is that of independent particles, without local fields or spin–orbit coupling. The free electrons' damping isn't calculated, but taken as 0.1 eV. The transitions between bands are smeared by 0.1 eV, and their lifetimes, which would smooth peaks and dips, are left out.", "A reflectance is a flat surface's at normal incidence, and the colour is that of its mirror reflection in daylight. They and ε are means over polarisations. The film is free-standing and has that mean ε, and the sunlight is AM1.5G. The sphere is far smaller than the wavelength, and a value for a range is a mean over photon energy.", "The lowest plasmon is taken as the first energy at which ε₁ rises through zero with an ε₂ under 2, or under 5 if that zero is sharp. The strongest peak of energy loss can lie far higher.", "The remaining notes are on the crystal's structure and ground state.", "r²SCAN binds monovalent Cu in oxides too weakly against divalent Cu and the metal, by about 0.1 eV for each Cu atom in our test against measurement. So it makes Cu₂O unstable against CuO and Cu, though the real one is stable."], "values": {"unscreened_plasma_energy_of_free_electrons_eV": 1.88, "least_unscreened_plasma_energy_over_polarisations_eV": 0.29, "polarisation_of_plasmon_and_onset": "across c", "lowest_plasmon_eV": 1.16, "interband_onset_eV": null, "width_of_clear_window_above_plasmon_eV": 0.8, "reflectance_percent": {"450 nm": 24, "550 nm": 22, "633 nm": 21, "650 nm": 21}, "permittivity_at_633_nm": {"ε1": 7.0, "ε2": 1.6}, "interband_ε2": {"0.5 eV": 15, "0.75 eV": 7.1, "1 eV": 0.4, "1.25 eV": 0.44, "1.5 eV": 0.25, "2 eV": 1.6, "3 eV": 3.3, "5 eV": 7.6}, "colour_CIELAB": {"L*": 55, "a*": -1, "b*": -3, "C*": 3}, "sunlight_absorbed_by_an_opaque_piece_percent": 71, "daylight_through_a_10_nm_film_percent": 73, "width_of_hyperbolic_range_eV": 0.44, "absorption_of_a_small_sphere_in_water_um2_per_um3": {"400 to 700 nm": 4.7, "700 to 1350 nm": 8.5}, "mean_interband_ε2_from_800_to_2500_nm": 4.8}, "structure": {"cell": {"a": 3.802, "c": 24.587}, "sites": [["Bi", "4e", 0, 0, 0.4003], ["Cu", "4d", 0, 0.5, 0.25], ["In", "2a", 0, 0, 0], ["O", "8g", 0, 0.5, 0.0534], ["Se", "4e", 0, 0, 0.1881]], "relaxed_in": "r²SCAN+rVV10", "starting_structure": "a calculated one from the Alexandria database"}, "ground_state": {"method": "r²SCAN+rVV10", "program": "dft", "energy_above_hull_meV_per_atom": 1, "magnetic_order": "none"}, "notes_on_the_results": {"notes": ["The free electrons' plasma energy is 1.88 eV (2.3 across c and 0.3 along c). The plasmon is given for light polarised across c, where the crystal conducts best. That polarisation's ε₁ first rises through zero at 0.49 eV, but with an ε₂ of 25 that is too damped to count as a plasmon. The lowest zero that is sharp, or has little loss, is the plasmon at 1.16 eV. By axis, the lowest plasmons are: 1.16 eV (a zero at 0.49 eV is too damped) across c and none under 8 eV along c.", "Up to 8 eV, the mean ε₂ of the transitions between bands has local peaks of 21 at 0.6 eV and 8.4 at 4.4 eV. For light polarised across c, the ε₂ of the transitions between bands is already over 1 at 0.3 eV, the lowest energy that is looked at, so no onset is given. But it falls under 1 higher up. Counting only energies below 5 eV, it stays there longest from 0.88 eV, and that stretch ends at 1.96 eV. It stays under 1 from the plasmon up to 1.96 eV, which is a clear window of 0.80 eV.", "Between 0.5 and 5 eV, a small sphere of it in water absorbs with its most prominent peak at 1.01 eV, where its cross-section for each volume is 124 μm² per μm³ and ε is −3.4 + 0.55i for the polarisation that absorbs most. The sphere's plasmon needs ε₁ near −3.5 and a small ε₂.", "From 0.69 eV to 1.13 eV the crystal is hyperbolic: ε₁ is negative for one polarisation and positive for another, and in both larger in size than ε₂. The loss matters least at 0.98 eV, where ε is −4.4 + 0.65i across c and 8.0 + 1.2i along c. Its lower end is set by the negative ε₁, and just beyond it ε is −22 + 24i across c. Its upper end is set by the negative ε₁, and just beyond it ε is −0.34 + 0.36i across c.", "The remaining notes are on the crystal's structure and ground state.", "The ground state's Fermi level lies about 0.3 eV below a gap of about 0.8 eV, with 1 hole between them for every 11 atoms."]}, "run_times": {"this_property": ["r²SCAN+rVV10 single point with independent-particle optics (11 atoms, 324 k-points, 162-point k-mesh for the optics, 123 bands, k·p interpolation between the k-points): 74 s on 4 vCPUs (AMD EPYC)."]}}